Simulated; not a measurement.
{"series": "Exchange of hydroxide, oxide or water for C₆H₆O₂, to give M(IV) with 1 × catecholate, at a net charge of +2", "what_changes": "the element M", "about": "These values are gathered from the members' own records, and the series may have further members that aren't given here. A pair of members is compared in the methods that have both. The methods disagree on it if two put it in opposite orders, each by more than any stated margin, and it's otherwise too close to tell if one is within that margin. Signs are counted likewise. A percentage is null where the mean size is within the margin. Agreement between methods doesn't show that they're right.", "quantities": [{"quantity": "log₁₀ K of exchange, with 12 outer waters", "methods_and_checks": ["Single points in def2-TZVPD and SMD water, with any CCSD(T) in a local approximation (DLPNO) and near its basis limit, on B3LYP-D4's structures and vibrations of the lowest forms that a learned potential proposed, at 25 °C. Any CCSD(T) has ωB97M-V's outer waters. All methods share their arrangements, which scatter by about 6 kJ/mol a solute, so small differences between members may be chance. We found too few measured constants of this sort to check it. As a rough guide, this is the check of our binding constants. Against 553 binding constants that were measured, or follow from measured constants, ωB97M-V's values with 12 outer waters were 2.5 powers of ten off on average (50% of their mean size), with a mean error of +1.8."], "members": [{"member": "Ti", "note": "[TiO(H₂O)₅]²⁺ + C₆H₆O₂ ⇌ [Ti(C₆H₅O₂)(OH)(H₂O)₄]²⁺ + H₂O.", "ωB97M-V": -3.8, "PBE0-D3(BJ)": -1.3, "r²SCAN-D4": -0.7}, {"member": "Hf", "note": "[Hf(OH)₂(H₂O)₆]²⁺ + C₆H₆O₂ ⇌ [Hf(C₆H₄O₂)(H₂O)₆]²⁺ + 2 H₂O.", "ωB97M-V": 5.3, "PBE0-D3(BJ)": 7.0, "r²SCAN-D4": 5.4}], "agreement": {"margin": 0.5, "all methods": {"on_each_member's_sign": {"agree": 2, "disagree": 0}, "on_each_pair's_order": {"agree": 1, "disagree": 0}}, "PBE0-D3(BJ) against ωB97M-V": {"on_each_member's_sign": {"agree": 2, "disagree": 0}, "on_each_pair's_order": {"agree": 1, "disagree": 0}, "mean_difference": 2.1, "mean_absolute_difference_as_percent_of_the_mean_size": 46.2, "mean_absolute_difference_in_changes_between_members_as_percent_of_their_mean_size": 8.8}, "r²SCAN-D4 against ωB97M-V": {"on_each_member's_sign": {"agree": 2, "disagree": 0}, "on_each_pair's_order": {"agree": 1, "disagree": 0}, "mean_difference": 1.6, "mean_absolute_difference_as_percent_of_the_mean_size": 35.2, "mean_absolute_difference_in_changes_between_members_as_percent_of_their_mean_size": 33.0}}}, {"quantity": "log₁₀ K of exchange, with no outer waters", "methods_and_checks": ["Single points in def2-TZVPD and SMD water, with any CCSD(T) in a local approximation (DLPNO) and near its basis limit, on B3LYP-D4's structures and vibrations of the lowest forms that a learned potential proposed, at 25 °C. Each species' form was chosen by ωB97M-V, allowing for outer waters, and so needn't be its lowest without them, or in another method. We found too few measured constants of this sort to check it. As a rough guide, this is the check of our binding constants. Against 553 binding constants that were measured, or follow from measured constants, ωB97M-V's values with no outer waters were 9.3 powers of ten off on average (185% of their mean size), with a mean error of +9.3."], "members": [{"member": "Ti", "note": "[TiO(H₂O)₅]²⁺ + C₆H₆O₂ ⇌ [Ti(C₆H₅O₂)(OH)(H₂O)₄]²⁺ + H₂O.", "ωB97M-V": -3.2, "PBE0-D3(BJ)": -0.9, "r²SCAN-D4": 0.6, "LC-ωPBE-D3(BJ)": -4.1}, {"member": "Hf", "note": "[Hf(OH)₂(H₂O)₆]²⁺ + C₆H₆O₂ ⇌ [Hf(C₆H₄O₂)(H₂O)₆]²⁺ + 2 H₂O.", "ωB97M-V": 4.8, "PBE0-D3(BJ)": 5.4, "r²SCAN-D4": 4.8, "LC-ωPBE-D3(BJ)": 5.5}], "agreement": {"margin": 0.5, "all methods": {"on_each_member's_sign": {"agree": 1, "disagree": 1}, "on_each_pair's_order": {"agree": 1, "disagree": 0}}, "PBE0-D3(BJ) against ωB97M-V": {"on_each_member's_sign": {"agree": 2, "disagree": 0}, "on_each_pair's_order": {"agree": 1, "disagree": 0}, "mean_difference": 1.45, "mean_absolute_difference_as_percent_of_the_mean_size": 36.3, "mean_absolute_difference_in_changes_between_members_as_percent_of_their_mean_size": 21.2}, "r²SCAN-D4 against ωB97M-V": {"on_each_member's_sign": {"agree": 1, "disagree": 1}, "on_each_pair's_order": {"agree": 1, "disagree": 0}, "mean_difference": 1.9, "mean_absolute_difference_as_percent_of_the_mean_size": 47.5, "mean_absolute_difference_in_changes_between_members_as_percent_of_their_mean_size": 47.5}, "LC-ωPBE-D3(BJ) against ωB97M-V": {"on_each_member's_sign": {"agree": 2, "disagree": 0}, "on_each_pair's_order": {"agree": 1, "disagree": 0}, "mean_difference": -0.1, "mean_absolute_difference_as_percent_of_the_mean_size": 20.0, "mean_absolute_difference_in_changes_between_members_as_percent_of_their_mean_size": 20.0}}}, {"quantity": "the product's shortest bond from the centre to that ligand, in Å", "methods_and_checks": ["B3LYP-D4 in C-PCM water, with no outer waters. Each species' form was chosen by ωB97M-V, allowing for outer waters, and so needn't be its lowest without them, or in another method."], "members": [{"member": "Ti", "note": "In [Ti(C₆H₅O₂)(OH)(H₂O)₄]²⁺.", "B3LYP-D4": 1.776}, {"member": "Hf", "note": "In [Hf(C₆H₄O₂)(H₂O)₆]²⁺.", "B3LYP-D4": 2.058}]}]}